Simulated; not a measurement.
{"formula": "Ti13Nb3", "space_group": "Amm2", "property": "Bader charges", "method": {"name": "r²SCAN, with Bader's analysis of the density", "program": "our DFT code", "known_error": "In our tests on over 100 crystals, our DFT code's and VASP's mean charges of an element differed by 0.01 e in the median, and by about 0.3 e at most, in perchlorates, where our DFT code's match a calculation with all the electrons."}, "notes": ["Sites are numbered by element in the order of the structure's list, and are given only where an element's atoms differ by 0.05 e or more.", "A Bader charge is not an oxidation state: in a salt it's usually smaller, and in an alloy it also counts how the atoms share the space.", "Our own script averages the atoms' charges, and gives any maximum of the density on a bond between two like atoms of a non-metal or metalloid to those atoms.", "Electrons between the atoms, as in an electride, count as an atom's unless the density has a maximum there.", "The remaining notes are on the crystal's structure and ground state.", "r²SCAN can give a metal moments that are too large, or that the real one lacks, and can choose the wrong order."], "caution": "The crystal's structure or ground state is in some doubt; see the notes after the results.", "values": {"mean_charges_e": {"Ti": 0.26, "Nb": -1.12}, "charges_of_unlike_sites_e": {"Ti1": 0.26, "Ti2": 0.33, "Ti3": 0.23, "Ti4": 0.18, "Ti5": 0.24, "Ti6": 0.36, "Ti7": 0.25}, "mean_basin_volumes_Å3": {"Ti": 16.2, "Nb": 24.2}}, "structure": {"cell": {"a": 6.601, "b": 9.208, "c": 9.301}, "sites": [["Ti", "2a", 0, 0, -0.001], ["Ti", "2a", 0, 0, 0.4921], ["Ti", "2b", 0.5, 0, 0], ["Ti", "4c", 0.2545, 0, 0.7429], ["Ti", "4d", 0, 0.2522, 0.7274], ["Ti", "4e", 0.5, 0.2546, 0.7274], ["Ti", "8f", 0.2515, 0.2483, 0.9768], ["Nb", "2b", 0.5, 0, 0.4876], ["Nb", "4c", 0.2506, 0, 0.246]], "relaxed_in": "r²SCAN", "starting_structure": "a calculated one from the Alexandria database"}, "ground_state": {"method": "r²SCAN", "program": "our DFT code", "energy_above_hull_meV_per_atom": 65, "magnetic_order": "ferrimagnetic", "kind_of_order_is_decided_in_this_method": false}, "notes_on_the_results": {"notes": ["The remaining notes are on the crystal's structure and ground state.", "The magnetic order is undecided, since the lowest states are too close to rank with confidence.", "In its magnetic order, a distortion strains the crystal by up to 0.4% and shifts atoms by up to 0.03 Å, which is averaged out in the structure that is given."]}, "run_times": {"this_property": ["Our DFT code, r²SCAN single point with Bader charges (16 atoms, 320 k-points, spin-polarised): 2.1 min on 16 vCPUs (AMD EPYC)."]}}